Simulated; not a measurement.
{"formula": "BiSbTe3", "space_group": "R3m", "property": "point defect", "of": {"defect": "interstitial Bi"}, "method": {"name": "HSE06 supercell at one k-point, with the atoms held where r²SCAN+rVV10 left them after a search in PBEsol, and corrected for its size", "program": "VASP 6.6.1, with our DFT code for the band gap and the permittivities, and pydefect 0.10.1 for the correction", "known_error": "This sort of defect wasn't checked systematically, but donors' levels deeper than 0.1 eV were 0.3 eV from measured ones on average, and anion vacancies' 0.5 eV."}, "notes": ["The search stops at a charge of +3, though the defect has more electrons to lose. So a level may be missing where the Fermi level is low.", "Only its likeliest places were calculated, so a lower one may have been missed. Only the nearest neighbours are listed, so longer bonds may be left out.", "A shallow level's depth isn't the hybrid's own, since the model takes its mass and permittivity from the study in r²SCAN.", "The remaining notes are on the crystal's structure and ground state.", "Without spin–orbit coupling, the gap in r²SCAN+rVV10 of a compound of Pb, Bi or Po can be far wider than the real one, as it is in PbTe and Bi₂Te₃.", "With spin–orbit coupling a gap in r²SCAN+rVV10 is usually too narrow, so it needn't be nearer the real one than the gap without."], "caution": "Some of these results are doubtful; see the notes after them.", "structure": {"cell": {"a": 4.338, "c": 31.251}, "sites": [["Bi", "3a", 0, 0, 0], ["Sb", "3a", 0, 0, 0.2046], ["Te", "3a", 0, 0, 0.3893], ["Te", "3a", 0, 0, 0.6006], ["Te", "3a", 0, 0, 0.8181]], "relaxed_in": "r²SCAN+rVV10", "starting_structure": "a calculated one from the Materials Project"}, "values": {"host_band_gap_eV": 0.64, "stable_charges": [3, 2, 1, 0], "further_charges_may_be_stable": true, "transition_levels": [{"charges": "+3/+2", "above_valence_band_eV": 0.64, "below_conduction_band_eV": 0.0, "kind": "shallow donor"}, {"charges": "+2/+1", "above_valence_band_eV": 0.64, "below_conduction_band_eV": 0.0, "kind": "shallow donor"}, {"charges": "+1/0", "above_valence_band_eV": 0.64, "below_conduction_band_eV": 0.0, "kind": "shallow donor"}]}, "ground_state": {"method": "r²SCAN+rVV10", "program": "our DFT code", "energy_above_hull_meV_per_atom": 2, "magnetic_order": "none"}, "notes_on_the_results": {"notes": ["Charges from +3 to −1 were calculated, in a supercell of 50 atoms whose images lie 11.5 Å apart. There, at one mean-value k-point, away from Γ, VASP relaxed 21 defect structures with PBEsol, and then, with r²SCAN+rVV10, the best at each charge that the defect held. A relaxation stops, often at its first step in the second functional, once it is predicted to gain under 4 meV more in the first or 8 meV in the second, and that gain is counted. One that runs out of steps may have up to 50 meV left. The size correction (after Kumagai and Oba) uses a static permittivity of 23 to 150 by axis, from our DFT code's perturbation theory with r²SCAN. That functional gives this crystal a direct gap of only 0.51 eV, so the permittivity is a rough one, from a coarse k-mesh that avoids the points of high symmetry.", "VASP then ran HSE06 on four of the defect's structures and on the perfect cell, with the atoms held. Those are the states that were stable in r²SCAN or might become so, and the hybrid hasn't tested any other charge. The valence-band top is the perfect cell's highest level, moved by r²SCAN's step from its k-point to the true top, and the gap of 0.6 eV is HSE06's by our DFT code. Spin–orbit coupling is left out, and may narrow that gap by up to about 1 eV.", "As the Fermi level rises through the gap, the defect's charge goes from +3 to +2, then +1, then 0. (+3/+2) is shallow: no deeper state of its electron was found, and a hydrogen-like model with a calculated band mass of 0.19 free-electron masses binds it by under 0.01 eV. (+2/+1) is shallow: no deeper state of its electron was found, and a hydrogen-like model with a calculated band mass of 0.19 free-electron masses binds it by under 0.01 eV. (+1/0) is shallow: no deeper state of its electron was found, and a hydrogen-like model with a calculated band mass of 0.19 free-electron masses binds it by under 0.01 eV. No negative state was found to be stable in the gap (though the crossing (+3/−1) lies only 0.03 eV inside the conduction band).", "Counting from the valence-band top, the study from r²SCAN+rVV10's energies, in the same gap, has (+3/+2) shallow, under 0.01 eV from the conduction-band bottom by a hydrogen-like model; (+2/+1) shallow, under 0.01 eV from the conduction-band bottom by a hydrogen-like model; (+1/0) shallow, under 0.01 eV from the conduction-band bottom by a hydrogen-like model.", "At a charge of +3, it has 6 Te at 3.04 to 3.07 Å, 1 Sb at 3.53 Å and 1 Bi at 3.59 Å.", "In HSE06 some of the charge is in a band at a charge of +2, so that state is left out.", "These further numbers aren't settled. A state at a charge of +2 isn't counted, since some of the charge is in a band. If it is counted, then by HSE06's own states, at +3, +2, 0 and −1, (+3/+2) lies 0.12 eV inside the conduction band. The energy of so spread an electron depends on the cell. At its one k-point, the perfect crystal's lowest empty level lies 0.19 eV above the conduction-band bottom, and the electron gains up to 0.08 eV by exchange with itself."]}, "run_times": {"this_property": ["Our DFT code, r²SCAN single point, 2 runs (5 atoms): 9 s (64 k-points) and 10 s (338 k-points) on 4 vCPUs.", "Our DFT code, r²SCAN single point with band energies, 4 runs (5 atoms): from 8 s (144 k-points, bands at 14 k-points) to 15 s (144 k-points, bands at 88 k-points) on 4 vCPUs, summing to 39 s.", "Our DFT code, HSE06 single point with band energies (5 atoms, 100 k-points, bands at 9 k-points): 97 s on 16 vCPUs (AMD EPYC).", "Our DFT code, r²SCAN DFPT permittivity and Born charges with their ground state (5 atoms, 50 k-points): 2.5 min on 4 vCPUs (AMD EPYC).", "Our DFT code, r²SCAN DFPT Γ-point phonons with their ground state (5 atoms, 50 k-points): 6.8 min on 4 vCPUs (Intel Xeon 6975P-C).", "pydefect, finite-size charge corrections, 26 runs: 2 to 3 s each on 4 vCPUs, summing to 67 s.", "Its runs, timed or not, include those on the perfect crystal, and the semilocal search for the defect's structures."]}}